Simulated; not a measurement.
{"formula": "Rb3Li(SeO3)2", "space_group": "P-3m1", "property": "orbital make-up of the electronic states", "method": {"name": "r²SCAN, with Löwdin's projections of the states", "program": "our DFT code", "known_error": "In our tests on 61 crystals, our DFT code and VASP agreed within 0.05 eV on a centre and 1 point on a share nine times in ten, but another choice of orbitals often changes a share by 10 to 60% of itself, and typically moves a centre by 0.1 eV, or by 0.3 for an early metal's d and 0.7 for a metal's p."}, "notes": ["Our DFT code projects the states on free atoms' orbitals, made orthogonal by Löwdin's method, and our own script averages over energy, so counts and shares are approximate.", "A shell's centre is the mean energy of the middle 80% of its filled states, over all its element's atoms, and its marks are the means around their 10% and 90% points. Its count includes its share of the bonds, so a formally empty shell has one too.", "What a shell has below the lowest energy that is counted, as in the 2s bands of N, O and F, is left out, so its count can be short.", "Energies are from the valence-band top, and states are counted down to −12 eV, or −17 for Rb 4p. A shell may have gaps between its marks, so its centre is a mean and needn't be a level. Weight in a distant band can pull a mark far out, and the centre too.", "The shares of the highest filled and the lowest empty state are means over any states that are degenerate with them. Those within 0.3 eV can differ, since a flatter band nearby can outweigh that state.", "These states are calculated without spin–orbit coupling, which would split Rb 4p and Se 4p.", "The remaining notes are on the crystal's structure and ground state.", "The gap in r²SCAN is typically 20 to 30% too narrow, by our tests."], "caution": "Some of these results are doubtful; see the notes after them.", "values": {"filled_shells": {"Rb 4p": {"electrons_per_atom": 6.0, "centre_eV": -8.93, "lower_mark_eV": -9.3, "upper_mark_eV": -8.6}, "Se 4p": {"electrons_per_atom": 2.2, "centre_eV": -4.51, "lower_mark_eV": -6.2, "upper_mark_eV": -1.7}, "O 2p": {"electrons_per_atom": 5.0, "centre_eV": -2.0, "lower_mark_eV": -5.4, "upper_mark_eV": -0.4}}, "shares_within_0.3_eV_of_the_valence_band_top_percent": {"O 2p": 74, "Se 4p": 11, "the rest": 15}, "shares_within_0.3_eV_of_the_conduction_band_bottom_percent": {"Se 4p": 35, "O 2p": 21, "the rest": 44}, "shares_of_the_highest_filled_state_percent": {"O 2p": 77, "Se 4p": 10, "the rest": 13}, "shares_of_the_lowest_empty_state_percent": {"Se 4p": 33, "O 2p": 20, "the rest": 47}}, "structure": {"cell": {"a": 5.945, "c": 7.279}, "sites": [["Rb", "1a", 0, 0, 0], ["Rb", "2d", "1/3", "2/3", 0.3434], ["Li", "1b", 0, 0, 0.5], ["Se", "2d", "1/3", "2/3", 0.7959], ["O", "6i", 0.1833, 0.8167, 0.6994]], "relaxed_in": "r²SCAN", "starting_structure": "a calculated one from the Alexandria database"}, "ground_state": {"method": "r²SCAN", "program": "our DFT code", "energy_above_hull_meV_per_atom": 55, "magnetic_order": "none"}, "notes_on_the_results": {"notes": ["The highest energy at which Rb 4p holds most of the states is −8.61 eV, and the next band begins 3.30 eV above that.", "The rest of the states lies in shells that aren't named, such as most elements' outer s, or in no orbital, as between the atoms. At the conduction-band bottom it is so large that the named shells are a poor description. Most metals' empty p shells aren't projected on, so their neighbours' counts and shares take in part of that weight."]}, "run_times": {"this_property": ["Our DFT code, r²SCAN single point with density of states (12 atoms, 100 k-points, 968-point k-mesh for the density of states): 6 s on 16 vCPUs (AMD EPYC)."]}}